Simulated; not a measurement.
{"what": "The passage of one O atom through graphene with a single C vacancy.", "series": ["Non-metal atoms through graphene with a single C vacancy (the atom changes)", "O atoms through openings in graphene (the opening changes)"], "method": "Plane-wave PAW DFT in VASP 6.6.1, with Gaussian smearing of 0.05 eV, and a correction of the energy for the cell's dipole. Structures, and every value that names no other method, are from r²SCAN+rVV10 on a shifted 2×2 k-mesh, at its own lattice constant. Structures, paths and vibrations are on quicker settings (450 eV, coarser grids and softer datasets), and the values under energies are single points at 500 eV. At each minimum and top the next lower total moment was tried too. So was the next higher, if the free guest and the empty sheet have that much, if moments were opposed, or if the gap for turning a spin was under 1.2 eV. Where a low-lying state had two or more unpaired electrons on separate atoms, one start with those opposed was tried as well. The values of HSE06+D3(BJ), rev-vdW-DF2, RPBE+D3(0) are single points at those structures, from r²SCAN+rVV10's lowest spin state and any of another total within 0.4 eV, and not their own minima or saddles. D3 is added by the library dftd3, with no three-body term. Each value under energies includes the change that r²SCAN+rVV10 gave on a shifted 4×4 k-mesh. The periodic cell is neutral, with one guest, and the sheet free-standing, with no substrate or field. Spin is collinear, with no spin–orbit coupling. Energies are static, with no zero-point or thermal terms, except where they say so.", "search": "The learned potential PET-MAD-S 1.6 proposed the structures: it dropped the atom on up to ten spots of each face (or of one, where they're alike) and put it at 16 random places in the sheet, all within 2.3 Å of the defect's middle. The minima and tops given here were then relaxed in r²SCAN+rVV10, with every atom free and the cell fixed, by our own optimiser. A hop's images were roughly relaxed across it, each with a spring to its proposed place, and its saddle was then converged with no spring. A saddle's order was tested only in the guest's own vibrations. The atom was also dropped into the widest channel in r²SCAN+rVV10 itself, and straight over the potential's best landing if that lay within the sheet and no other drop had reached it. The path is the lowest over all those hops, which may be joined through copies by symmetry. Hops that looked far lower than the highest weren't climbed. No path was tried on which the atom stays behind in place of one of the sheet's, or carries one away, so a lower route may exist.", "lab_check": "This kind missed its only measured barrier: r²SCAN+rVV10 gives 4.2 eV for H through flat graphene, four times the 1.0 eV that one lab infers for it (Sun et al., arXiv:1912.09220), perhaps of another process. H's binding to graphene is within 3% of a value inferred from its lifetime on graphite, and Si's bond in graphene's vacancy within 4% of its imaged length. Six of seven observed sites or moments are right. The exception is H on h-BN, which is seen on B in a thin film, and here rests unbonded. Nothing is checked for the chalcogenides, or for a barrier at a defect.", "known_errors": "The search can miss a lower path or minimum. Two random cases that were searched again, harder and from another seed, gave the same within 1 meV, which is too few to say how often. The cell's size is still untested for atoms. The other functionals are at the main one's lattice constant, so part of their spread is strain. In graphene and h-BN, RPBE gains about 0.8 eV for each Å by which the sheet's bonds lengthen in all, which can be most of a low barrier, and rev-vdW-DF2 a third of that. ", "definitions": "A minimum counts if the guest has pulled none of the sheet's atoms from its place and lies within 3.1 Å of the defect's axis, or else only where no other was found. A landing is the lowest such one that an atom dropped from that side relaxed into, which can lie within the sheet, or any lower one on the paths at over 0.5 Å from the middle on that side, if the way from there has the same top. A barrier is the path's top over that landing, so it leaves out the energy to get away again afterwards. The binding energy is the free atom's and the empty sheet's, less that of the deepest minimum that counts, which needn't lie on the path. A height is over the sheet's middle plane, as that lies about the atom. ", "empty_sheet": {"cell": "C71", "lattice_constant_A": 2.456, "faces_are_alike": true, "widest_straight_channel_radius_to_the_nuclei_A": 1.4, "buckling_A": 0.0, "cell_moment_muB": {"r²SCAN+rVV10": 2.0, "HSE06+D3(BJ)": 2.0, "rev-vdW-DF2": 1.85, "RPBE+D3(0)": 1.96}, "about": "It was relaxed from the lowest form that an earlier search, in our DFT code, had found from starts near the plain cut. One whose atoms have hopped to other sites could be lower.", "largest_move_as_the_opening_relaxed_A": 0.2}, "free_atom_moment_muB": {"r²SCAN+rVV10": 2.0, "HSE06+D3(BJ)": 2.0, "rev-vdW-DF2": 2.0, "RPBE+D3(0)": 2.0}, "outcome": "In r²SCAN+rVV10 no hump of the path rises 0.02 eV over its highest minimum, so that minimum is given as its top. In r²SCAN+rVV10 the top lies 7.6 eV under the free atom, so the barrier and any rate are only those of moving between two bound sites, and not of getting free. In r²SCAN+rVV10 the opening holds the atom 5.8 eV more tightly than the perfect sheet's face does, so getting away costs more than passing.", "energies": {"barrier_from_above_eV": {"r²SCAN+rVV10": 0.0, "HSE06+D3(BJ)": 0.0, "rev-vdW-DF2": 0.0, "RPBE+D3(0)": 0.0}, "binding_energy_eV": {"r²SCAN+rVV10": 7.58, "HSE06+D3(BJ)": 7.73, "rev-vdW-DF2": 7.89, "RPBE+D3(0)": 7.23}, "top_over_the_free_atom_eV": {"r²SCAN+rVV10": -7.58, "HSE06+D3(BJ)": -7.73, "rev-vdW-DF2": -7.89, "RPBE+D3(0)": -7.23}, "deepest_minimum_over_half_a_molecule_of_O₂_eV": {"r²SCAN+rVV10": -4.77, "HSE06+D3(BJ)": -5.05, "rev-vdW-DF2": -4.83, "RPBE+D3(0)": -4.35}, "top_over_half_a_molecule_of_O₂_eV": {"r²SCAN+rVV10": -4.77, "HSE06+D3(BJ)": -5.05, "rev-vdW-DF2": -4.83, "RPBE+D3(0)": -4.35}, "deepest_minimum_over_an_adatom_on_the_perfect_sheet_eV": {"r²SCAN+rVV10": -5.78, "HSE06+D3(BJ)": -6.13, "rev-vdW-DF2": -5.71, "RPBE+D3(0)": -5.41}, "top_over_an_adatom_on_the_perfect_sheet_eV": {"r²SCAN+rVV10": -5.78, "HSE06+D3(BJ)": -6.13, "rev-vdW-DF2": -5.71, "RPBE+D3(0)": -5.41}}, "agreement": {"barrier_from_above": "The 4 functionals span 0.000 eV, and agree on the sign.", "binding_energy": "The 4 functionals span 0.66 eV (9% of r²SCAN+rVV10's value), and agree on the sign.", "top_over_the_free_atom": "The 4 functionals span 0.66 eV (9% of r²SCAN+rVV10's value), and agree on the sign."}, "landing_from_above": {"height_A": 0.2, "nearest_neighbours_A": {"C": [1.49, 1.49, 1.49]}, "moment_in_the_guest's_paw_sphere_muB": 0.0, "guest_bader_charge_e": -1.07, "largest_move_of_a_sheet_atom_A": 0.26, "cell_moment_muB": 0}, "top_of_the_path": {"height_A": 0.2, "nearest_neighbours_A": {"C": [1.49, 1.49, 1.49]}, "moment_in_the_guest's_paw_sphere_muB": 0.0, "guest_bader_charge_e": -1.07, "largest_move_of_a_sheet_atom_A": 0.26, "cell_moment_muB": 0, "energy_of_deforming_the_sheet_alone_eV": 0.28}, "path": {"about": "From above to below, in r²SCAN+rVV10 on the quicker settings and the coarser mesh. Energies count from the landing from above, and the images' include the smearing's entropy. Images are only roughly relaxed, on springs, and can lie a few per cent over a saddle. Of two humps in a hop that mirror each other only one was climbed.", "steps": [{"minimum_eV": 0.0, "height_A": 0.2, "nearest_neighbours_A": {"C": [1.49, 1.49, 1.49]}}, {"hop": "climbed", "top_eV": "at one of its ends", "images_height_A": [0.2, 0.1, 0.0, -0.1, -0.2], "images_eV": [0.0, 0.0, 0.01, 0.0, 0.0], "images_cell_moment_muB": [0.0, 0.0, 0.0, 0.0, 0.0]}, {"minimum_eV": 0.0, "height_A": -0.2, "nearest_neighbours_A": {"C": [1.49, 1.49, 1.49]}}], "crosses_this_far_from_the_axis_A": 0.0}, "structures": {"about": "Cartesian positions in Å, from r²SCAN+rVV10, of the guest and then of 24 of the sheet's atoms about its way.", "cell": [[14.737, 0.0, 0.0], [-7.368, 12.762, 0.0], [0.0, 0.0, 14.0]], "empty": ["C 1.19 -0.51 0.00", "C -1.14 1.99 0.00", "C 0.15 1.28 0.00", "C -1.18 3.46 0.00", "C 1.15 -1.98 0.00", "C 2.40 -2.75 0.00", "C 2.46 0.05 0.00", "C 3.68 -0.68 0.00", "C 1.28 2.10 0.00", "C 2.53 1.46 0.00", "C 0.02 4.22 0.00", "C 1.25 3.53 0.00", "C 3.66 -2.09 0.00", "C 3.73 2.15 0.00", "C -3.73 -0.74 0.00", "C -3.72 -2.15 0.00", "C -2.50 -2.86 0.00", "C -2.50 -0.04 0.00", "C -1.37 -0.79 0.00", "C -3.65 2.10 0.00", "C -2.43 1.38 0.00", "C 0.00 -4.21 0.00", "C -1.28 -2.15 0.00", "C -0.02 -2.80 0.00"], "landing_from_above": ["O 0.00 0.00 0.23", "C 1.28 -0.74 0.05", "C -1.23 2.12 0.04", "C 0.00 1.48 0.05", "C -1.22 3.55 0.00", "C 1.22 -2.12 0.04", "C 2.46 -2.83 0.00", "C 2.45 0.01 0.04", "C 3.68 -0.71 0.00", "C 1.23 2.12 0.03", "C 2.47 1.42 0.05", "C 0.00 4.25 -0.01", "C 1.22 3.55 0.00", "C 3.68 -2.13 -0.01", "C 3.68 2.13 0.02", "C -3.68 -0.71 0.00", "C -3.68 -2.13 -0.01", "C -2.46 -2.83 0.00", "C -2.45 0.01 0.04", "C -1.28 -0.74 0.05", "C -3.68 2.13 0.02", "C -2.47 1.42 0.05", "C 0.00 -4.25 0.02", "C -1.22 -2.12 0.04", "C 0.00 -2.85 0.05"], "top_of_the_path": ["O 0.00 0.00 0.23", "C 1.28 -0.74 0.05", "C -1.23 2.12 0.04", "C 0.00 1.48 0.05", "C -1.22 3.55 0.00", "C 1.22 -2.12 0.04", "C 2.46 -2.83 0.00", "C 2.45 0.01 0.04", "C 3.68 -0.71 0.00", "C 1.23 2.12 0.03", "C 2.47 1.42 0.05", "C 0.00 4.25 -0.01", "C 1.22 3.55 0.00", "C 3.68 -2.13 -0.01", "C 3.68 2.13 0.02", "C -3.68 -0.71 0.00", "C -3.68 -2.13 -0.01", "C -2.46 -2.83 0.00", "C -2.45 0.01 0.04", "C -1.28 -0.74 0.05", "C -3.68 2.13 0.02", "C -2.47 1.42 0.05", "C 0.00 -4.25 0.02", "C -1.22 -2.12 0.04", "C 0.00 -2.85 0.05"]}, "run_times": ["r²SCAN+rVV10 relaxations of the perfect sheet's unit in VASP, at eight lattice constants (2 atoms): 292 s on 8 vCPUs (AMD EPYC).", "r²SCAN+rVV10 relaxation in VASP, with any trials of other spin states, 5 runs (71 to 72 atoms): 1,973 to 10,787 s each on 16 vCPUs (AMD EPYC, Intel Xeon).", "a search for resting places and paths, by the learned potential PET-MAD-S 1.6 (72 atoms): 132 s on 8 vCPUs (AMD EPYC).", "r²SCAN+rVV10 relaxation of one image across its path, in VASP, 3 runs (72 atoms): 1,152 to 1,433 s each on 16 vCPUs (AMD EPYC).", "single points in VASP, with any trials of other spin states, by r²SCAN+rVV10, rev-vdW-DF2, RPBE+D3(0), 2 runs (71 to 72 atoms): 6,156 to 10,283 s each on 16 vCPUs (AMD EPYC, Intel Xeon).", "single points in VASP, with any trials of other spin states, by r²SCAN+rVV10, HSE06+D3(BJ), 2 runs (71 to 72 atoms): 1,764 to 5,513 s each on 32 vCPUs (AMD EPYC, Intel Xeon).", "single points in VASP, with any trials of other spin states, by r²SCAN+rVV10 (71 atoms): 7,968 s on 16 vCPUs (AMD EPYC).", "single points in VASP, with any trials of other spin states, by r²SCAN+rVV10, rev-vdW-DF2, RPBE+D3(0), 2 runs (1 to 2 atoms): 398 to 596 s each on 8 vCPUs (AMD EPYC).", "single points in VASP, with any trials of other spin states, by r²SCAN+rVV10, HSE06+D3(BJ), 2 runs (1 to 2 atoms): 380 to 462 s each on 8 vCPUs (AMD EPYC).", "single points in VASP, with any trials of other spin states, by r²SCAN+rVV10 (1 atoms): 135 s on 8 vCPUs (AMD EPYC).", "r²SCAN+rVV10 relaxation in VASP, with any trials of other spin states (2 atoms): 500 s on 8 vCPUs (AMD EPYC)."]}